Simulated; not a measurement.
{"formula": "C26H18N6O12", "space_group": "P-1", "property": "effective masses", "method": {"name": "r²SCAN+rVV10 without spin–orbit coupling or phonons, as the bare bands' conductivity masses, averaged over each edge's carriers at 300 K", "program": "The DFT code and BoltzTraP2 26.3.1"}, "notes": ["A carrier's mass is the harmonic mean over directions.", "The distance to the next band is the least at one k-point, among the states within 0.1 eV of the edge.", "A density-of-states mass gives the effective density of states at 300 K, and can lie under the conductivity mass where a band isn't parabolic.", "Values are capped at 50 mₑ. A heavier mass is only rough, and the interpolation's noise can make it far too light.", "Coordinates of k are in the reciprocal axes of the conventional cell.", "The remaining notes are on the crystal's structure and ground state.", "In a crystal of molecules, the gap in r²SCAN+rVV10 was typically 35 to 45% narrower than by G₀W₀ in our tests."], "caution": "Some of these results are doubtful; see the notes after them.", "values": {"electron_mass_mₑ": 11, "electron_masses_by_direction_mₑ": {"at 3° from a": 4.7, "at 8° from the normal to the ac plane": 29, "at 11° from c": "over 50"}, "electron_density_of_states_mass_mₑ": 8.5, "effective_density_of_conduction_states_at_300_K_per_cm3": 6.3e+20, "conduction_bottom_at": "zone-boundary point k = (0, 0.5, 0)", "distance_to_the_next_conduction_band_eV": 0.02, "hole_mass_mₑ": "over 50", "hole_masses_by_direction_mₑ": {"at 25° from [1−10]": "over 50", "at 14° from [11−1]": "over 50", "at 25° from [111]": "over 50"}, "hole_density_of_states_mass_mₑ": 27, "effective_density_of_valence_states_at_300_K_per_cm3": 3.5e+21, "valence_top_at": "zone-boundary point k = (0, 0, 0.5)", "distance_to_the_next_valence_band_eV": 0.0}, "structure": {"cell": {"a": 4.664, "b": 9.211, "c": 14.598, "alpha": 104.98, "beta": 94.99, "gamma": 94.4}, "sites": [["C", "2i", 0.0107, 0.2528, 0.1789], ["C", "2i", 0.065, 0.7911, 0.2766], ["C", "2i", 0.07, 0.716, 0.4475], ["C", "2i", 0.0751, 0.6532, 0.954], ["C", "2i", 0.1052, 0.1756, 0.5672], ["C", "2i", 0.1025, 0.1403, 0.6538], ["C", "2i", 0.1154, 0.2562, -0.0021], ["C", "2i", 0.1947, 0.1553, 0.1333], ["C", "2i", 0.2316, 0.6797, 0.2927], ["C", "2i", 0.2344, 0.641, 0.379], ["C", "2i", 0.2511, 0.1553, 0.0405], ["C", "2i", 0.4158, 0.6028, 0.2175], ["C", "2i", 0.4402, 0.0562, 0.9861], ["H", "2i", 0.0342, 0.7386, 0.7484], ["H", "2i", 0.0679, 0.8234, 0.2106], ["H", "2i", 0.1626, 0.2642, 0.9279], ["H", "2i", 0.1977, 0.5794, 0.9853], ["H", "2i", 0.2374, 0.1216, 0.5137], ["H", "2i", 0.2994, 0.0843, 0.1718], ["H", "2i", 0.2737, 0.5822, 0.8253], ["H", "2i", 0.365, 0.5546, 0.3918], ["H", "2i", 0.4801, 0.0782, 0.9185], ["O", "2i", 0.0828, 0.2588, 0.4039], ["O", "2i", 0.2558, 0.5961, 0.5566], ["O", "2i", 0.2901, 0.0002, 0.75], ["O", "2i", 0.4294, 0.6488, 0.1449], ["O", "2i", 0.4335, 0.9686, 0.6097], ["O", "2i", 0.4577, 0.5035, 0.7618], ["N", "2i", 0.082, 0.6813, 0.5402], ["N", "2i", 0.1214, 0.6559, 0.8652], ["N", "2i", 0.2877, 0.028, 0.6723]], "relaxed_in": "r²SCAN+rVV10", "starting_structure": "a measured one from the Crystallography Open Database"}, "ground_state": {"method": "r²SCAN+rVV10", "program": "dft", "energy_above_hull_meV_per_atom": 427, "magnetic_order": "none"}, "notes_on_the_results": {"notes": ["Electrons, whose edge lies at the zone-boundary point k = (0, 0.5, 0): 4.69 mₑ at 3° from a, 28.9 at 8° from the normal to the ac plane and 50 at 11° from c, with a harmonic mean of 11.2. Their density-of-states mass, with all bands and valleys, is 8.54 mₑ. At the edge's own wavevector, the next band lies 0.07 eV higher. Among the states within 0.1 eV of the edge, that vertical distance falls to about 0.02 eV.", "The valence band comes within 0.02 eV of its top at the zone-boundary point k = (0, 0.5, 0) too.", "Holes, whose edge lies at the zone-boundary point k = (0, 0, 0.5): 140 mₑ at 25° from [1−10], 170 at 14° from [11−1] and 290 at 25° from [111], with a harmonic mean of 180. Their band comes within 0.02 eV of that edge at the zone-boundary point k = (0, 0.5, 0), where the gap counts as direct. Their density-of-states mass, with all bands and valleys, is 27.1 mₑ. At the edge's own wavevector, the next band lies 0.04 eV lower. Among the states within 0.1 eV of the edge, that vertical distance falls to zero.", "HSE06 puts the valence top at zone-boundary point k = (0.5, −0.5, 0.5), so the holes' masses may differ from these.", "The remaining notes are on the crystal's structure and ground state.", "Its volume ends 5% smaller than in the measured structure from which it began. The calculation leaves out thermal and zero-point expansion."], "on_the_method": {"known_error": "We have no test on crystals of molecules or on bands as narrow as its electrons' and holes', whose masses depend strongly on the functional, and whose real carriers often hop as small polarons."}}, "run_times": {"this_property": ["r²SCAN+rVV10 single point with band energies, 4 runs (62 atoms, 20 k-points): from 22 s (bands at 55 k-points) to 42 s (bands at 320 k-points) on 16 vCPUs, summing to 2.2 min.", "BoltzTraP2, band interpolation and Boltzmann transport (62 atoms, 10 bands, 279 irreducible k-points): 3 s on 4 vCPUs (Intel Xeon).", "Together these used 35 vCPU-minutes."]}}